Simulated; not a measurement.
{"series": "Ions by the loss of Cl from CClI2X, in the gas", "what_changes": "the ligand X", "about": "These values are gathered from the members' own records, and the series may have further members that aren't given here. A pair of members is compared in the methods that have both. The methods disagree on it if two put it in opposite orders, each by more than any stated margin, and it's otherwise too close to tell if one is within that margin. Signs are counted likewise. A percentage is null where the mean size is within the margin. Agreement between methods doesn't show that they're right.", "quantities": [{"quantity": "the threshold at 0 K of dissociative attachment, with the electron on what is lost, in eV", "methods_and_checks": ["A threshold is the least energy that an electron has to bring for the parts at rest, with no barrier or resonance calculated, and a negative one means that the step gives out energy. Single points in PySCF, in a triple-zeta basis with diffuse functions (quadruple zeta for CCSD(T)), on ωB97X-D3(BJ) structures, with a shared spin–orbit shift and, unless the value is vertical, zero-point energy. A member may never have been made. Each ion has the lowest form that any start reached. Other isomers weren't searched for, and may lie lower. Thresholds of attachment aren't checked against measurements."], "members": [{"member": "e⁻ + CHClI2 → CHI2 + Cl⁻ (X = H)", "ωB97M-V": -0.44, "PBE0-D3(BJ)": -0.47, "r²SCAN-D4": -0.63, "B2GP-PLYP-D3(BJ)": -0.45, "CCSD(T)": -0.46}, {"member": "e⁻ + CFClI2 → CFI2 + Cl⁻ (X = F)", "ωB97M-V": -0.42, "PBE0-D3(BJ)": -0.49, "r²SCAN-D4": -0.63, "B2GP-PLYP-D3(BJ)": -0.46, "CCSD(T)": -0.44}, {"member": "e⁻ + CClBrI2 → CBrI2 + Cl⁻ (X = Br)", "ωB97M-V": -0.7, "PBE0-D3(BJ)": -0.78, "r²SCAN-D4": -0.93, "B2GP-PLYP-D3(BJ)": -0.71, "CCSD(T)": -0.72}], "agreement": {"margin": 0.05, "all methods": {"on_each_member's_sign": {"agree": 3, "disagree": 0}, "on_each_pair's_order": {"agree": 2, "disagree": 0, "too_close_to_tell": 1}}, "PBE0-D3(BJ) against ωB97M-V": {"on_each_member's_sign": {"agree": 3, "disagree": 0}, "on_each_pair's_order": {"agree": 2, "disagree": 0, "too_close_to_tell": 1}, "mean_difference": -0.06, "mean_absolute_difference_as_percent_of_the_mean_size": 11.5, "mean_absolute_difference_in_changes_between_members_as_percent_of_their_mean_size": 17.9}, "r²SCAN-D4 against ωB97M-V": {"on_each_member's_sign": {"agree": 3, "disagree": 0}, "on_each_pair's_order": {"agree": 2, "disagree": 0, "too_close_to_tell": 1}, "mean_difference": -0.21, "mean_absolute_difference_as_percent_of_the_mean_size": 40.4, "mean_absolute_difference_in_changes_between_members_as_percent_of_their_mean_size": 14.3}, "B2GP-PLYP-D3(BJ) against ωB97M-V": {"on_each_member's_sign": {"agree": 3, "disagree": 0}, "on_each_pair's_order": {"agree": 2, "disagree": 0, "too_close_to_tell": 1}, "mean_difference": -0.02, "mean_absolute_difference_as_percent_of_the_mean_size": 3.8, "mean_absolute_difference_in_changes_between_members_as_percent_of_their_mean_size": 10.7}, "CCSD(T) against ωB97M-V": {"on_each_member's_sign": {"agree": 3, "disagree": 0}, "on_each_pair's_order": {"agree": 2, "disagree": 0, "too_close_to_tell": 1}, "mean_difference": -0.02, "mean_absolute_difference_as_percent_of_the_mean_size": 3.8, "mean_absolute_difference_in_changes_between_members_as_percent_of_their_mean_size": 0.0}}}, {"quantity": "the threshold at 0 K of dissociative ionisation, in eV", "methods_and_checks": ["A threshold is the least energy that an electron has to bring for the parts at rest, with no barrier or resonance calculated, and a negative one means that the step gives out energy. Single points in PySCF, in a triple-zeta basis with diffuse functions (quadruple zeta for CCSD(T)), on ωB97X-D3(BJ) structures, with a shared spin–orbit shift and, unless the value is vertical, zero-point energy. A member may never have been made. Each ion has the lowest form that any start reached. Other isomers weren't searched for, and may lie lower. The check that follows covers only the members that are marked as within it. On 16 measured thresholds of dissociative ionisation (of halomethanes, three hydrides and three carbonyls), ωB97M-V is off by a mean of 0.25 eV (2.1%), which passes the limit of 3% that was set beforehand, as do its trends."], "members": [{"member": "e⁻ + CHClI2 → CHI2⁺ + Cl + 2 e⁻ (X = H)", "note": "It's within the check.", "ωB97M-V": 10.97, "PBE0-D3(BJ)": 10.87, "r²SCAN-D4": 10.74, "B2GP-PLYP-D3(BJ)": 10.74, "CCSD(T)": 10.8}, {"member": "e⁻ + CFClI2 → CFI2⁺ + Cl + 2 e⁻ (X = F)", "note": "It's within the check.", "ωB97M-V": 10.82, "PBE0-D3(BJ)": 10.73, "r²SCAN-D4": 10.63, "B2GP-PLYP-D3(BJ)": 10.65, "CCSD(T)": 10.73}, {"member": "e⁻ + CClBrI2 → CBrI2⁺ + Cl + 2 e⁻ (X = Br)", "note": "It's within the check.", "ωB97M-V": 10.48, "PBE0-D3(BJ)": 10.33, "r²SCAN-D4": 10.18, "B2GP-PLYP-D3(BJ)": 10.26, "CCSD(T)": 10.37}], "agreement": {"margin": 0.05, "all methods": {"on_each_member's_sign": {"agree": 3, "disagree": 0}, "on_each_pair's_order": {"agree": 3, "disagree": 0}}, "PBE0-D3(BJ) against ωB97M-V": {"on_each_member's_sign": {"agree": 3, "disagree": 0}, "on_each_pair's_order": {"agree": 3, "disagree": 0}, "mean_difference": -0.113, "mean_absolute_difference_as_percent_of_the_mean_size": 1.1, "mean_absolute_difference_in_changes_between_members_as_percent_of_their_mean_size": 12.2}, "r²SCAN-D4 against ωB97M-V": {"on_each_member's_sign": {"agree": 3, "disagree": 0}, "on_each_pair's_order": {"agree": 3, "disagree": 0}, "mean_difference": -0.24, "mean_absolute_difference_as_percent_of_the_mean_size": 2.2, "mean_absolute_difference_in_changes_between_members_as_percent_of_their_mean_size": 22.4}, "B2GP-PLYP-D3(BJ) against ωB97M-V": {"on_each_member's_sign": {"agree": 3, "disagree": 0}, "on_each_pair's_order": {"agree": 3, "disagree": 0}, "mean_difference": -0.207, "mean_absolute_difference_as_percent_of_the_mean_size": 1.9, "mean_absolute_difference_in_changes_between_members_as_percent_of_their_mean_size": 12.2}, "CCSD(T) against ωB97M-V": {"on_each_member's_sign": {"agree": 3, "disagree": 0}, "on_each_pair's_order": {"agree": 3, "disagree": 0}, "mean_difference": -0.123, "mean_absolute_difference_as_percent_of_the_mean_size": 1.1, "mean_absolute_difference_in_changes_between_members_as_percent_of_their_mean_size": 16.3}}}, {"quantity": "the threshold at 0 K of dissociative attachment, with the electron on what remains, in eV", "methods_and_checks": ["A threshold is the least energy that an electron has to bring for the parts at rest, with no barrier or resonance calculated, and a negative one means that the step gives out energy. Single points in PySCF, in a triple-zeta basis with diffuse functions (quadruple zeta for CCSD(T)), on ωB97X-D3(BJ) structures, with a shared spin–orbit shift and, unless the value is vertical, zero-point energy. A member may never have been made. Each ion has the lowest form that any start reached. Other isomers weren't searched for, and may lie lower. Thresholds of attachment aren't checked against measurements."], "members": [{"member": "e⁻ + CHClI2 → CHI2⁻ + Cl (X = H)", "ωB97M-V": 1.25, "PBE0-D3(BJ)": 1.27, "r²SCAN-D4": 1.15, "B2GP-PLYP-D3(BJ)": 1.23, "CCSD(T)": 1.13}, {"member": "e⁻ + CFClI2 → CFI2⁻ + Cl (X = F)", "ωB97M-V": 0.7, "PBE0-D3(BJ)": 0.67, "r²SCAN-D4": 0.47, "B2GP-PLYP-D3(BJ)": 0.64, "CCSD(T)": 0.58}, {"member": "e⁻ + CClBrI2 → CBrI2⁻ + Cl (X = Br)", "ωB97M-V": 0.54, "PBE0-D3(BJ)": 0.47, "r²SCAN-D4": 0.28, "B2GP-PLYP-D3(BJ)": 0.46, "CCSD(T)": 0.36}], "agreement": {"margin": 0.05, "all methods": {"on_each_member's_sign": {"agree": 3, "disagree": 0}, "on_each_pair's_order": {"agree": 3, "disagree": 0}}, "PBE0-D3(BJ) against ωB97M-V": {"on_each_member's_sign": {"agree": 3, "disagree": 0}, "on_each_pair's_order": {"agree": 3, "disagree": 0}, "mean_difference": -0.0267, "mean_absolute_difference_as_percent_of_the_mean_size": 4.8, "mean_absolute_difference_in_changes_between_members_as_percent_of_their_mean_size": 12.7}, "r²SCAN-D4 against ωB97M-V": {"on_each_member's_sign": {"agree": 3, "disagree": 0}, "on_each_pair's_order": {"agree": 3, "disagree": 0}, "mean_difference": -0.197, "mean_absolute_difference_as_percent_of_the_mean_size": 23.7, "mean_absolute_difference_in_changes_between_members_as_percent_of_their_mean_size": 22.5}, "B2GP-PLYP-D3(BJ) against ωB97M-V": {"on_each_member's_sign": {"agree": 3, "disagree": 0}, "on_each_pair's_order": {"agree": 3, "disagree": 0}, "mean_difference": -0.0533, "mean_absolute_difference_as_percent_of_the_mean_size": 6.4, "mean_absolute_difference_in_changes_between_members_as_percent_of_their_mean_size": 8.5}, "CCSD(T) against ωB97M-V": {"on_each_member's_sign": {"agree": 3, "disagree": 0}, "on_each_pair's_order": {"agree": 3, "disagree": 0}, "mean_difference": -0.14, "mean_absolute_difference_as_percent_of_the_mean_size": 16.9, "mean_absolute_difference_in_changes_between_members_as_percent_of_their_mean_size": 8.5}}}]}